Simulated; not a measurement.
{"formula": "Hf2Pt2SnGe", "space_group": "Pm", "property": "Bader charges", "method": {"name": "r²SCAN, with Bader's analysis of the density", "program": "our DFT code", "known_error": "In our tests on over 100 crystals, our DFT code's and VASP's mean charges of an element differed by 0.01 e in the median, and by about 0.3 e at most, in perchlorates, where our DFT code's match a calculation with all the electrons."}, "notes": ["Sites are numbered by element in the order of the structure's list, and are given only where an element's atoms differ by 0.05 e or more.", "A Bader charge is not an oxidation state: in a salt it's usually smaller, and in an alloy it also counts how the atoms share the space.", "Our own script averages the atoms' charges, and gives any maximum of the density on a bond between two like atoms of a non-metal or metalloid to those atoms.", "The values leave out spin–orbit coupling.", "The remaining notes are on the crystal's structure and ground state.", "In an intermetallic compound, boride, carbide or silicide of a transition metal, the gap in r²SCAN can be too wide as well as too narrow.", "With spin–orbit coupling a gap in r²SCAN is usually too narrow, so it needn't be nearer the real one than the gap without."], "caution": "The crystal's structure or ground state is in some doubt; see the notes after the results.", "values": {"mean_charges_e": {"Hf": 1.84, "Pt": -1.87, "Sn": 0.17, "Ge": -0.11}, "charges_of_unlike_sites_e": {"Hf1": 1.86, "Hf2": 1.83, "Hf3": 1.84, "Hf4": 1.85, "Hf5": 1.84, "Hf6": 1.85, "Hf7": 1.81, "Hf8": 1.82, "Pt1": -1.81, "Pt2": -2.0, "Pt3": -1.87, "Pt4": -1.81, "Pt5": -1.93, "Pt6": -1.81, "Pt7": -1.87, "Pt8": -1.87}, "mean_basin_volumes_Å3": {"Hf": 14.3, "Pt": 25.8, "Sn": 22.0, "Ge": 19.6}}, "structure": {"cell": {"a": 10.815, "b": 4.416, "c": 10.818, "beta": 109.5}, "sites": [["Hf", "1a", 0, 0, 0], ["Hf", "1a", 0.2441, 0, 0.7517], ["Hf", "1a", 0.4933, 0, 0.4897], ["Hf", "1a", 0.7492, 0, 0.2476], ["Hf", "1b", 0.1211, 0.5, 0.3674], ["Hf", "1b", 0.37, 0.5, 0.1225], ["Hf", "1b", 0.6267, 0.5, 0.8767], ["Hf", "1b", 0.8686, 0.5, 0.6216], ["Pt", "1a", 0.2442, 0, 0.9992], ["Pt", "1a", 0.497, 0, 0.7473], ["Pt", "1a", 0.7408, 0, 0.4919], ["Pt", "1a", 0.9981, 0, 0.244], ["Pt", "1b", 0.1201, 0.5, 0.6271], ["Pt", "1b", 0.3695, 0.5, 0.3662], ["Pt", "1b", 0.6271, 0.5, 0.1278], ["Pt", "1b", 0.8777, 0.5, 0.8773], ["Sn", "1a", 0.4977, 0, 0.999], ["Sn", "1a", 0.7472, 0, 0.7473], ["Sn", "1a", 0.9964, 0, 0.4972], ["Sn", "1b", 0.3708, 0.5, 0.6218], ["Ge", "1a", 0.2459, 0, 0.2454], ["Ge", "1b", 0.1212, 0.5, 0.8739], ["Ge", "1b", 0.6207, 0.5, 0.3703], ["Ge", "1b", 0.8736, 0.5, 0.1227]], "relaxed_in": "r²SCAN", "starting_structure": "a calculated one from the Open Quantum Materials Database"}, "ground_state": {"method": "r²SCAN", "program": "our DFT code", "energy_above_hull_meV_per_atom": 15, "magnetic_order": "none"}, "notes_on_the_results": {"notes": ["The remaining notes are on the crystal's structure and ground state.", "The ground state's band edges weren't searched for again with spin–orbit coupling, so its gap with that may be too wide."]}, "run_times": {"this_property": ["Our DFT code, r²SCAN single point with Bader charges (24 atoms, 84 k-points): 98 s on 16 vCPUs (Intel Xeon)."]}}